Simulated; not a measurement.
{"material": "amorphous Hf₇₁Si₂₉ oxide", "family": "amorphous high-κ oxides", "design": {"base": "Hf", "second": "Si", "second_percent": 29, "third": null, "third_percent": 0, "fourth": null, "fourth_percent": 0, "nitrogen": 0}, "nominal_atomic_percent": {"Hf": 23.67, "O": 66.67, "Si": 9.67}, "method": "The learned potential PET-MAD-S 1.6 cooled 6 melts of about 102 atoms (starting temperature 4200 to 4400 K) at 93 to 98 K/ps, with its pressure corrected to DFT's, to 45% of their starting temperature, and then to 300 K in a few ps. r²SCAN+rVV10 then relaxed each glass's atoms and volume at 0 K. Springs kept the hot anions from pairing. So fast a quench leaves more disorder than a real glass has, and the composition may really crystallise or unmix. VASP then calculated the cells in r²SCAN+rVV10 at one k-point, without spin. A cell counts as relaxed if no force is over 0.15 eV/Å. A learned potential proposes how the ions follow a strain or a field, and directions in which it slides are pinned. That can leave one cell's modulus a fifth too high. The moduli are Voigt's averages, an upper bound. Neighbours are counted within 1.32 times the cation's usual distance to its three nearest anions, and their means are over the cations. The mean bond length averages each kind of bond's median. The formation energy is from the elements' crystals and molecules, whose runs had their own cutoff and k-meshes, with no correction. The electrons' responses are plain r²SCAN's. The spectrum is of independent electrons on a finer mesh, with the empty bands raised by HSE06's shift. Tauc's line is fitted where α is 30,000 to 200,000 per cm, and no gap is given where it ends well below the cells' lowest transitions. The index is at 633 nm, from ε∞ in a finite field, with that spectrum's dispersion.", "check_against_measurements": {"summary": "Against measurements on dense films and bulk glasses of oxides and oxynitrides, this method's mean error, and its root-mean-square error in a change, were: density 1% low and 5% (45 cases); Young's modulus 18% low and 21% (29 cases); index 1% high and 3% (34 cases); dielectric constant κ 3% low and 37% (76 cases); Tauc gap 13% low and 23% (31 cases, and 1 with no value). Over amorphous materials of all sorts, they were 1% high and 2% for 50 bond lengths, and 1% high and 13% for 53 coordination numbers. No formation energy or thermal conductivity was compared.", "properties": {"density": {"bar": "met", "least_change_taken_as_resolved": "12%"}, "Young's modulus": {"bar": "missed, with an error in a change of 21% (23% among films), against a bar of 11% and 64% for predicting no change", "least_change_taken_as_resolved": "26%"}, "refractive index": {"bar": "missed, with an error in a change of 4.1% among films, against a bar of 3.5% and 19% for predicting no change", "least_change_taken_as_resolved": "7%"}, "dielectric constant κ": {"bar": "missed, with an error in a change of 37% (45% among films), against a bar of 15% and 90% for predicting no change", "least_change_taken_as_resolved": "57%"}, "Tauc gap": {"bar": "missed, with an error in a change of 23%, against a bar of 9% and 39% for predicting no change", "least_change_taken_as_resolved": "26%"}, "mean bond length": {"bar": "missed, with an error in a change of 2.7% among films, against a bar of 2% and 22% for predicting no change", "least_change_taken_as_resolved": "4%"}, "mean coordination number": {"bar": "missed, with an error in a change of 13% (15% among films), against a bar of 10% and 69% for predicting no change", "least_change_taken_as_resolved": "17%"}}}, "density_g_per_cm3": {"mean": 7.13, "standard_error": 0.162, "cells": 6}, "youngs_modulus_gpa": {"mean": 113.834, "standard_error": 6.03, "cells": 6}, "refractive_index": {"mean": 1.914, "standard_error": 0.026, "cells": 4}, "static_dielectric_constant": {"mean": 13.412, "standard_error": 0.798, "cells": 4}, "tauc_gap_ev": {"mean": 5.8, "standard_error": 0.099, "cells": 4}, "mean_coordination": {"mean": 5.567, "standard_error": 0.069, "cells": 6}, "mean_bond_length_angstrom": {"mean": 2.0, "standard_error": 0.005, "cells": 6}, "formation_energy_ev_per_atom": {"mean": -3.481, "standard_error": 0.006, "cells": 6}, "reuss_lower_bound_on_youngs_modulus_gpa": 94.081, "neighbours": {"Hf": {"O": {"number": 6.201, "median_distance_angstrom": 2.099}}, "O": {"Hf": {"number": 2.2, "median_distance_angstrom": 2.099}, "Si": {"number": 0.584, "median_distance_angstrom": 1.627}}, "Si": {"O": {"number": 4.017, "median_distance_angstrom": 1.627}}}, "spectrum": {"note": "Near and below the gap it includes the defect states that so fast a quench leaves.", "photon_energy_ev": [4.8, 5.3, 5.8, 6.3, 6.8, 7.3, 7.8, 8.3, 8.8], "epsilon_2": [0.0, 0.0, 0.051, 0.301, 1.088, 2.356, 3.482, 4.142, 4.164]}, "notes_on_the_results": {"remarks": ["HSE06's highest filled and lowest empty levels at Γ, which may be a defect's, lie 5.76, 5.67, 5.53, 5.45 eV apart in the cells. It puts the six levels on each side of the gap 1.13 eV further apart, on average, than r²SCAN does.", "Tauc's line is fitted to the cells' mean r²SCAN spectrum of independent electrons, raised by that much, where α is 30,000 to 200,000 cm⁻¹. α first reaches 10,000 cm⁻¹ at 5.90 eV and 100,000 cm⁻¹ at 6.65 eV.", "The cells' own indices are 1.878, 1.917, 1.984, 1.874, and those cells' mean density is 7.255 g/cm³."]}, "run_times": ["melt and quench on the learned potential PET-MAD-S 1.6 (with VASP's single points, to correct its pressure), 3 runs (102 atoms): 4,100 to 6,893 s each on 4 vCPUs (AMD EPYC, Intel Xeon).", "r²SCAN+rVV10 relaxation in VASP, 6 runs (99 to 102 atoms): 292 to 1,694 s each on 16 vCPUs (AMD EPYC, Intel Xeon).", "r²SCAN response to a field in VASP, 4 runs (99 to 102 atoms): 719 to 2,144 s each on 16 vCPUs (AMD EPYC, Intel Xeon).", "r²SCAN+rVV10 force constants in VASP, 4 runs (99 to 102 atoms): 513 to 877 s each on 16 vCPUs (AMD EPYC, Intel Xeon).", "r²SCAN+rVV10 elastic constants in VASP, 6 runs (99 to 102 atoms): 1,227 to 1,887 s each on 16 vCPUs (AMD EPYC).", "HSE06 levels in VASP, 4 runs (99 to 102 atoms): 152 to 370 s each on 16 vCPUs (AMD EPYC, Intel Xeon).", "r²SCAN optical spectrum in VASP, 4 runs (99 to 102 atoms): 516 to 680 s each on 16 vCPUs (AMD EPYC, Intel Xeon).", "melt and quench on the learned potential PET-MAD-S 1.6, 3 runs (99 to 102 atoms): 7,546 to 7,754 s each on 4 vCPUs (AMD EPYC).", "r²SCAN response to a field in VASP (again, by damped steps, as the Born charges had missed their sum rule) (102 atoms): 1,377 s on 16 vCPUs (Intel Xeon)."]}